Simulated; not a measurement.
{"formula": "Ba4Zn2In", "space_group": "R-3m", "property": "magnetic ground state among collinear orders", "method": {"name": "r²SCAN", "program": "dft", "known_error": "On metals with no moment on V to Ni or in an f shell in our tests, it told rightly whether a magnet has a net moment or is an antiferromagnet in 4 of 7, gave moments to 7 of 18 that have no magnetic order, and made weak magnets' moments several times too large. Its competing phases and elements may have used any of our builds. Put on one zero, their energies agreed within 0.13 meV per atom in nine of ten, but about one magnetic run in fifty ended in another state."}, "notes": ["The moments are spins alone, and a site's is that within a sphere whose radius is about 0.4 of its atom's shortest bond.", "A label such as Ba1 counts that element's sites, in the structure's order.", "The polarisation is averaged over about 0.1 eV."], "caution": "Some of these results are doubtful; see the notes after them.", "structure": {"cell": {"a": 5.876, "c": 28.537}, "sites": [["Ba", "6c", 0, 0, 0.1244], ["Ba", "6c", 0, 0, 0.3764], ["Zn", "6c", 0, 0, 0.2517], ["In", "3a", 0, 0, 0]], "relaxed_in": "r²SCAN", "starting_structure": "a calculated one from the Alexandria database"}, "values": {"magnetic_order": "ferromagnetic", "kind_of_order_is_decided_in_this_method": false, "net_moment_μB_per_formula_unit": 0.62, "magnetisation_T": 0.025, "site_moments_μB": {"Ba1": 0.05, "Zn": 0.17, "In": -0.15}, "spin_polarisation_at_fermi_level_percent": 31, "list_of_orders": [{"order": "parallel spins", "energy_meV_per_magnetic_atom": 0}, {"order": "no moments", "energy_meV_per_magnetic_atom": 8.0}]}, "ground_state": {"method": "r²SCAN", "program": "dft", "energy_above_hull_meV_per_atom": 73}, "notes_on_the_results": {"notes": ["By their coarse meshes of k-points, the list's energies can be several meV off.", "The magnetic order is undecided, since the lowest states are too close to rank with confidence. One of them has no moments, and the values are for another. DFT often gives a metal weak moments that the real one lacks, so this one's may not be real.", "No state is clearly lower than this one, of those found from nine collinear starts. The list's distances and energies, per Zn, are from rougher runs with fewer k-points, on the structure relaxed from parallel spins. With the two compared states relaxed and with the full k-points, the best other state lies 1.4 meV per Zn higher. One rougher run, whose opposed spins are slight within the atomic spheres, ended 4.0 meV per Zn above parallel spins, and isn't counted among the other states."]}}